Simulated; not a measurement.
{"formula": "Zn2VN3", "space_group": "Cmc2_1", "property": "doping limits", "method": {"name": "r²SCAN supercells of the charged native defects, at one k-point, corrected for their size, and set against HSE06's band edges", "program": "VASP 6.6.1, with our DFT code for the band edges and the permittivity, and pydefect 0.10.1 for the correction", "known_error": "Where two crystals' limits differed by 0.75 eV or more, the one with the lower value had reached the higher measured carrier density in 26 of 26 p-type pairs, mostly against three oxides, and 36 of 47 n-type ones, and in wide gaps the limits can be too hopeful by 0.7 eV or more."}, "notes": ["The limits are from vacancies of Zn, V and N; interstitial Zn, V and N; the antisites N on Zn, N on V, Zn on N, V on N, V on Zn and Zn on V. Net charges are in brackets, with any spin. With its electrons paired, each is taken at its usual charges, or, if it has none, at growing charges of both signs, up to one that is too great for it, and beyond 4 only as far as its ions' full charges lead. Unpaired electrons are tried where one of those states has a level for them. A listed state needn't be the defect's stable one anywhere in the gap, and at a high charge may include carriers that the host traps beside it. The supercell has 72 atoms, and its images lie 9.5 Å apart. There, at one mean-value k-point, away from Γ, VASP relaxed 145 defect structures with PBEsol, and then, with r²SCAN, each defect's best at each charge that it held. A relaxation stops, often at its first step in the second functional, once it is predicted to gain under 4 meV more in the first or 8 meV in the second, and that gain is counted. One that runs out of steps may have up to 50 meV left. The size correction (after Kumagai and Oba) uses a static permittivity of 14.6 to 17.3 by axis.", "A limit is the Fermi level at which the first of these native defects costs nothing, and says nothing of whether a dopant dissolves or is shallow.", "The remaining notes are on the crystal's structure and ground state.", "The gap in r²SCAN is typically 20 to 30% too narrow, by our tests."], "values": {"host_band_gap_eV": 2.35, "p_type_limit_above_valence_band_eV": 1.05, "n_type_limit_below_conduction_band_eV": -0.45, "growth_for_these_limits": "the one that needs the least gas"}, "structure": {"cell": {"a": 9.475, "b": 5.555, "c": 5.225}, "sites": [["Zn", "8b", 0.1665, 0.1642, 0], ["V", "4a", 0, 0.337, 0.4885], ["N", "4a", 0, 0.3548, 0.8453], ["N", "8b", 0.1524, 0.1803, 0.3869]], "relaxed_in": "r²SCAN", "starting_structure": "a calculated one from the Materials Project"}, "ground_state": {"method": "r²SCAN", "program": "our DFT code", "energy_above_hull_meV_per_atom": 0, "magnetic_order": "none"}, "notes_on_the_results": {"notes": ["Aligned by the mean electrostatic potential, HSE06's valence-band top lies 0.55 eV below r²SCAN's, and its conduction-band bottom 0.35 eV above r²SCAN's, whose gap is 1.44 eV with the supercell's settings. The chemical potentials are bounded by the crystal's competing phases, calculated in our DFT code with r²SCAN at 0 K, and by N₂ at 1000 K and 1 bar, with free energies from CODATA and the NIST-JANAF tables. Any lower form of its own formula is ignored.", "p-type limit: 1.05 eV, counted from the valence-band top into the gap. With the Fermi level there, V on Zn (3+) costs nothing. This is with chemical potentials, counted from the elements at 0 K, of 0.00 eV for Zn, −2.28 eV for V and −0.43 eV for N, in equilibrium with elemental Zn and solid VN from the Materials Project. By these energies the crystal can't form from N₂ at 1000 K and 1 bar (−1.03 eV for N), so the growth that needs the least of that gas is taken, whether or not it is the best. For p-type doping it is usually the worst.", "In that growth, with the Fermi level at the valence-band top, the formation energies, in the order in which the donors would pin it, are −3.15 eV for V on Zn (3+), −2.06 eV for V on Zn (2+, spin 1/2), −1.08 eV for Zn on N (3+), −0.49 eV for the N vacancy (2+, spin 1/2), −0.98 eV for interstitial V (4+, spin 1/2), −0.63 eV for the N vacancy (3+), −0.39 eV for interstitial Zn (2+), −0.92 eV for interstitial V (5+), −0.70 eV for Zn on N (4+, spin 1/2), −0.67 eV for V on N (6+), −0.42 eV for V on N (5+, spin 1/2), −0.08 eV for V on N (7+, spin 1/2), 0.05 eV for Zn on N (2+, spin 1/2), 0.29 eV for V on N (4+, spin 1), 0.90 eV for Zn on N (5+), 0.31 eV for the N vacancy (+), 1.39 eV for V on N (3+, spin 1/2), 1.57 eV for interstitial N (3+), 1.14 eV for interstitial N (2+, spin 1/2), 2.46 eV for N on Zn (3+), 2.42 eV for V on N (2+, spin 1), 3.25 eV for N on Zn (2+, spin 1/2), 1.68 eV for interstitial N (+), 1.79 eV for interstitial Zn (+, spin 1/2), 2.54 eV for Zn on N (+), 6.91 eV for N on V (2+), 4.09 eV for V on N (+, spin 1/2), 4.56 eV for N on Zn (+) and 6.60 eV for N on V (+, spin 1/2). Where a defect costs more at a greater charge, by these energies it never takes that charge with the Fermi level in the gap. V on Zn (3+) has 4 N at 1.83 to 1.87 Å, where Zn had 4 N at 2.01 to 2.06 Å.", "n-type limit: −0.45 eV, counted from the conduction-band bottom into the gap, and so inside the band. Only with the Fermi level there would Zn on V (3−) cost nothing. This is in the same growth.", "In that growth, with the Fermi level at the conduction-band bottom, the formation energies, in the order in which the acceptors would pin it, are 1.36 eV for Zn on V (3−), 1.60 eV for the Zn vacancy (2−), 1.75 eV for Zn on V (2−, spin 1/2), 6.69 eV for the V vacancy (5−), 5.69 eV for the V vacancy (4−, spin 1/2), 4.58 eV for interstitial N (3−), 5.00 eV for N on Zn (3−), 5.18 eV for the V vacancy (3−, spin 1), 4.54 eV for N on Zn (2−, spin 1/2), 4.64 eV for N on V (2−), 2.61 eV for interstitial N (−), 2.84 eV for the N vacancy (−), 6.84 eV for the V vacancy (2−, spin 3/2), 3.58 eV for the Zn vacancy (−, spin 1/2), 4.53 eV for N on Zn (−), 4.84 eV for Zn on N (−) and 4.84 eV for N on V (−, spin 1/2). Where a defect costs more at a greater charge, by these energies it never takes that charge with the Fermi level in the gap. Zn on V (3−) has 4 N at 1.92 to 2.06 Å, where V had 4 N at 1.77 to 1.87 Å.", "N on V (4+), N on V (3+) and V on N (8+) are left out, since each doesn't hold that charge here, and takes electrons from the valence band or from distant atoms. The N vacancy (3−), the N vacancy (2−), interstitial N (2−), N on Zn (5−), N on Zn (4−), N on V (4−), N on V (3−), Zn on N (3−), Zn on N (2−), V on N (2−) and V on N (−) are left out, since each doesn't hold that charge here, and gives electrons to the conduction band or to distant atoms. Whether a defect holds a charge was tested only in PBEsol or r²SCAN, so a state that is left out might be held with the Fermi level between r²SCAN's band edge and HSE06's. The n-type limit lies beyond r²SCAN's own band edge, so such a state could pin the Fermi level sooner. A hole or an electron in a wide orbital that is made of a band's own states is taken to move with that band's edge from r²SCAN to HSE06. The formation energies above include that change, which is 0.35 eV for interstitial Zn (+, spin 1/2), 1.11 eV for N on V (2+), 0.55 eV for N on V (+, spin 1/2), 0.70 eV for Zn on N (+), 1.11 eV for Zn on N (5+), 0.70 eV for the N vacancy (−), 0.55 eV for the Zn vacancy (−, spin 1/2), 0.55 eV for the V vacancy (2−, spin 3/2) and 0.70 eV for Zn on N (−)."]}, "run_times": {"this_property": ["Our DFT code, r²SCAN single point (12 atoms, 72 k-points): 14 s on 4 vCPUs (Intel Xeon).", "Our DFT code, HSE06 single point with band energies (12 atoms, 5×5×5 k-mesh, bands at 5 k-points): 86 s on 16 vCPUs (AMD EPYC).", "Our DFT code, r²SCAN single point with band energies (12 atoms, 126 k-points, bands at 4 k-points): 11 s on 4 vCPUs (Intel Xeon 6975P-C).", "Our DFT code, r²SCAN DFPT Γ-point phonons, permittivity and Born charges with their ground state (12 atoms, 5×5×5 k-mesh, further k-points of its own for the field's response): 2.1 min on 4 vCPUs (Intel Xeon 6975P-C).", "pydefect, finite-size charge corrections, 203 runs: 2 to 3 s each on 4 vCPUs, summing to 7.0 min.", "Its runs, timed or not, include those on the perfect crystal, and any on an element, but not those behind its hull of competing phases."]}}